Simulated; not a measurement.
{"formula": "Ca2Pd5Sb2", "space_group": "P4/mmm", "property": "orbital make-up of the electronic states", "method": {"name": "r²SCAN, with Löwdin's projections of the states", "program": "our DFT code", "known_error": "In our tests on 61 crystals, our DFT code and VASP agreed within 0.05 eV on a centre and 1 point on a share nine times in ten, but another choice of orbitals often changes a share by 10 to 60% of itself, and typically moves a centre by 0.1 eV, or by 0.3 for an early metal's d and 0.7 for a metal's p."}, "notes": ["Our DFT code projects the states on free atoms' orbitals, made orthogonal by Löwdin's method, and our own script averages over energy, so counts and shares are approximate.", "A shell's centre is the mean energy of the middle 80% of its filled states, over all its element's atoms, and its marks are the means around their 10% and 90% points. Its count includes its share of the bonds, so a formally empty shell has one too.", "Energies are from the Fermi level, and states are counted down to −12 eV, or −17 for Sb 5s and Sb 5p. A shell may have gaps between its marks, so its centre is a mean and needn't be a level. Weight in a distant band can pull a mark far out, and the centre too.", "Densities of states are of both spins, and are converged to about 5%, except beside narrow peaks and in dips. Those at the Fermi level are averaged over about 0.1 eV, so beside a steep edge they take in its tail.", "The rest of the states lies in shells that aren't named, such as most elements' outer s, or in no orbital, as between the atoms. Most metals' empty p shells aren't projected on, so their neighbours' counts and shares take in part of that weight.", "The empty d shell of Ca is projected on for the shares, and not for the counts.", "The d shell of Ca is wide enough to take in part of the neighbours' states, so its weight at the Fermi level can be too high.", "These states are calculated without spin–orbit coupling, which would split Sb 5p."], "structure": {"cell": {"a": 4.608, "c": 8.69}, "sites": [["Ca", "1a", 0, 0, 0], ["Ca", "1b", 0, 0, 0.5], ["Pd", "1c", 0.5, 0.5, 0], ["Pd", "4i", 0, 0.5, 0.2016], ["Sb", "2h", 0.5, 0.5, 0.3347]], "relaxed_in": "r²SCAN", "starting_structure": "a calculated one from the Alexandria database"}, "values": {"filled_shells": {"Pd 4d": {"electrons_per_atom": 9.5, "centre_eV": -2.83, "lower_mark_eV": -4.3, "upper_mark_eV": -1.4}, "Sb 5s": {"electrons_per_atom": 1.6, "centre_eV": -10.15, "lower_mark_eV": -11.4, "upper_mark_eV": -4.3}, "Sb 5p": {"electrons_per_atom": 3.7, "centre_eV": -3.68, "lower_mark_eV": -5.8, "upper_mark_eV": -0.6}}, "states_at_the_fermi_level_per_eV_per_atom": 0.34, "mean_states_per_eV_per_atom_in_ranges_from_the_fermi_level": {"−1.5 to 0 eV": 0.57, "−0.3 to 0 eV": 0.47, "0 to 0.3 eV": 0.27, "0 to 1.5 eV": 0.3}, "shares_at_the_fermi_level_percent": {"Pd 4d": 36, "Sb 5p": 28, "Ca 3d": 13, "Sb 5s": 3, "the rest": 21}, "states_at_the_fermi_level_per_eV_per_atom_of_its_element": {"Ca 3d": 0.19, "Pd 4d": 0.22, "Sb 5s": 0.042, "Sb 5p": 0.43}}, "ground_state": {"method": "r²SCAN", "program": "our DFT code", "energy_above_hull_meV_per_atom": 98, "magnetic_order": "none"}, "notes_on_the_results": {"notes": ["Within 1.5 eV of the Fermi level the density of states, per eV and atom and averaged over about 0.1 eV, is highest (1.91) at the lower end of that range. Within 1.5 eV of the Fermi level it is lowest (0.23) at +0.30 eV."]}, "run_times": {"this_property": ["Our DFT code, r²SCAN single point with density of states, 2 runs (9 atoms, 256 k-points, 1,568-point k-mesh for the density of states): 19 to 20 s each on 16 vCPUs (Intel Xeon).", "Of these, the runs added for the analysis of the shells (methods run: r²SCAN) used 5.3 vCPU-minutes.", "Of these, the runs added for the analysis of the Fermi level (methods run: r²SCAN) used 5.1 vCPU-minutes.", "A calculation may also rest on runs that weren't added for it."]}}